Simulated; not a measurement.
{"formula": "Ba3SrPa2N6", "space_group": "C2/m", "property": "Bader charges", "method": {"name": "r²SCAN, with Bader's analysis of the density", "program": "our DFT code", "known_error": "In our tests on over 100 crystals, our DFT code's and VASP's mean charges of an element differed by 0.01 e in the median, and by about 0.3 e at most, in perchlorates, where our DFT code's match a calculation with all the electrons."}, "notes": ["Sites are numbered by element in the order of the structure's list, and are given only where an element's atoms differ by 0.05 e or more.", "A Bader charge is not an oxidation state: in a salt it's usually smaller, and in an alloy it also counts how the atoms share the space.", "Our own script averages the atoms' charges, and gives any maximum of the density on a bond between two like atoms of a non-metal or metalloid to those atoms.", "The values leave out spin–orbit coupling.", "The remaining notes are on the crystal's structure and ground state.", "Few compounds of Pa have been made, so a missing competing phase is likelier than usual.", "The ground state's two gaps alone don't show whether spin–orbit coupling has inverted the bands.", "With spin–orbit coupling a gap in r²SCAN is usually too narrow, unless the bands are inverted, so it needn't be nearer the real one than the gap without."], "caution": "The crystal's structure or ground state is in some doubt; see the notes after the results.", "values": {"mean_charges_e": {"Ba": 1.33, "Sr": 1.46, "Pa": 2.48, "N": -1.73}, "charges_of_unlike_sites_e": {"N1": -1.76, "N2": -1.69, "N3": -1.75}, "mean_basin_volumes_Å3": {"Ba": 24.7, "Sr": 17.7, "Pa": 17.5, "N": 16.8}}, "structure": {"cell": {"a": 16.67, "b": 3.725, "c": 7.631, "beta": 106.03}, "sites": [["Ba", "2a", 0, 0, 0], ["Ba", "4i", 0.3374, 0, 0.6715], ["Sr", "2c", 0, 0, 0.5], ["Pa", "4i", 0.3307, 0, 0.1703], ["N", "4i", 0.1736, 0, 0.6314], ["N", "4i", 0.1874, 0, 0.0506], ["N", "4i", 0.4643, 0, 0.2363]], "relaxed_in": "r²SCAN", "starting_structure": "a calculated one from the Alexandria database"}, "ground_state": {"method": "r²SCAN", "program": "our DFT code", "energy_above_hull_meV_per_atom": 13, "magnetic_order": "none"}, "notes_on_the_results": {"notes": ["The remaining notes are on the crystal's structure and ground state.", "In r²SCAN, a gap as narrow as this crystal's is often half the real one, or less."]}, "run_times": {"this_property": ["Our DFT code, r²SCAN single point with Bader charges (12 atoms, 200 k-points): 90 s on 4 vCPUs (Intel Xeon)."]}}